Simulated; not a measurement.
{"formula": "Pd6Cu5Zn", "space_group": "Cmmm", "property": "optical response and colour of a metal", "method": {"name": "r²SCAN", "program": "dft", "known_error": "In our tests on 21 metals, its reflectance near 633 nm missed the measured one by 4 percentage points in the median, but by 19 to 28 in copper, TiN and AuAl₂, and in an earlier test by 38 in VN."}, "notes": ["The spectrum is that of independent particles, without local fields or spin–orbit coupling. The free electrons' damping isn't calculated, but taken as 0.1 eV. The transitions between bands are smeared by 0.1 eV, and their lifetimes, which would smooth peaks and dips, are left out.", "A reflectance is a flat surface's at normal incidence, and the colour is that of its mirror reflection in daylight. They and ε are means over polarisations. The film is free-standing and has that mean ε, and the sunlight is AM1.5G. The sphere is far smaller than the wavelength, and a value for a range is a mean over photon energy.", "r²SCAN puts the filled d bands of Cu too high, so any transitions from them begin too low, in a true metal by some tenths of an eV.", "The lowest plasmon is taken as the first energy at which ε₁ rises through zero with an ε₂ under 2, or under 5 if that zero is sharp."], "structure": {"cell": {"a": 4.223, "b": 12.67, "c": 5.972}, "sites": [["Pd", "4k", 0, 0, 0.2508], ["Pd", "8n", 0, 0.3335, 0.2495], ["Cu", "2b", 0.5, 0, 0], ["Cu", "4i", 0, 0.1663, 0], ["Cu", "4j", 0, 0.1685, 0.5], ["Zn", "2c", 0.5, 0, 0.5]], "relaxed_in": "r²SCAN", "starting_structure": "a calculated one from the Open Quantum Materials Database"}, "values": {"unscreened_plasma_energy_of_free_electrons_eV": 5.73, "least_unscreened_plasma_energy_over_polarisations_eV": 5.65, "polarisation_of_plasmon_and_onset": "none, as they are those of the mean ε", "lowest_plasmon_eV": null, "interband_onset_eV": null, "reflectance_percent": {"450 nm": 56, "550 nm": 62, "633 nm": 63, "650 nm": 63}, "permittivity_at_633_nm": {"ε1": -8.5, "ε2": 21}, "interband_ε2": {"0.5 eV": 18, "0.75 eV": 21, "1 eV": 18, "1.25 eV": 28, "1.5 eV": 28, "2 eV": 20, "3 eV": 9.6, "5 eV": 5.5}, "plasmonic_quality_−ε1/ε2_at_633_nm": 0.4, "colour_CIELAB": {"L*": 83, "a*": 0, "b*": 5, "C*": 5}, "sunlight_absorbed_by_an_opaque_piece_percent": 37, "daylight_through_a_10_nm_film_percent": 24, "width_of_hyperbolic_range_eV": 0.0, "absorption_of_a_small_sphere_in_water_um2_per_um3": {"400 to 700 nm": 19, "700 to 1350 nm": 5.2}, "mean_interband_ε2_from_800_to_2500_nm": 23}, "ground_state": {"method": "r²SCAN", "program": "dft", "energy_above_hull_meV_per_atom": 0, "magnetic_order": "none"}, "notes_on_the_results": {"notes": ["The free electrons' plasma energy is 5.73 eV (5.8 along a, 5.6 along b and 5.8 along c). The mean ε₁ first rises through zero at 1.19 eV, but with an ε₂ of 27 that is too damped to count as a plasmon. The mean ε has no plasmon up to 24 eV.", "Up to 8 eV, the mean ε₂ of the transitions between bands has a local peak of 29 at 1.4 eV. It is already over 1 at 0.3 eV, the lowest energy that is looked at, so no onset is given.", "The absorption of a small sphere of it in water has no strong, clear peak between 0.5 and 5 eV, but rises to 74 μm² per μm³ by 5 eV. The sphere's plasmon needs ε₁ near −3.5 and a small ε₂.", "From 1.16 eV to 1.27 eV, ε₁ is negative for one polarisation and positive for another. But to count as hyperbolic it has to be larger in size than ε₂ in both, and no such range is 0.05 eV wide. Within that stretch it comes nearest at 1.18 eV, where ε is −0.48 + 26i along a, −0.62 + 27i along b and 0.56 + 27i along c."]}, "run_times": {"this_property": ["r²SCAN single point with independent-particle optics (12 atoms, 420 k-points, 210-point k-mesh for the optics, 191 bands, k·p interpolation between the k-points): 5.8 min on 4 vCPUs (AMD EPYC)."]}}